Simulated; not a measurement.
{"formula": "GdCrVO6", "space_group": "Cc", "property": "Bader charges", "method": {"name": "r²SCAN+U (U = 1 eV on Cr and 1 eV on V), with Bader's analysis of the density", "program": "our DFT code", "known_error": "In our tests on over 100 crystals, our DFT code's and VASP's mean charges of an element differed by 0.01 e in the median, and by about 0.3 e at most, in perchlorates, where our DFT code's match a calculation with all the electrons."}, "notes": ["Sites are numbered by element in the order of the structure's list, and are given only where an element's atoms differ by 0.05 e or more.", "A Bader charge is not an oxidation state: in a salt it's usually smaller, and in an alloy it also counts how the atoms share the space.", "Our own script averages the atoms' charges, and gives any maximum of the density on a bond between two like atoms of a non-metal or metalloid to those atoms.", "The remaining notes are on the crystal's structure and ground state.", "In our tests on oxides, the gap in r²SCAN with a U missed measured ones by 0.5 eV on average, and was about as often too wide as too narrow.", "r²SCAN+U can choose the wrong magnetic order, or give one to a crystal that really has none.", "With a U, an order of the d orbitals can distort a crystal far more than it really does."], "values": {"mean_charges_e": {"Gd": 2.29, "Cr": 2.08, "V": 2.39, "O": -1.13}, "charges_of_unlike_sites_e": {"O1": -1.12, "O2": -1.11, "O3": -1.1, "O4": -1.16, "O5": -1.15, "O6": -1.1}, "mean_basin_volumes_Å3": {"Gd": 14.8, "Cr": 6.7, "V": 6.2, "O": 13.0}}, "structure": {"cell": {"a": 4.918, "b": 8.698, "c": 9.875, "beta": 91.35}, "sites": [["Gd", "4a", 0, 0.0025, 0], ["Cr", "4a", 0.0032, 0.338, 0.2686], ["V", "4a", 0.0151, 0.3317, 0.7399], ["O", "4a", 0.1413, 0.4955, 0.6521], ["O", "4a", 0.1912, 0.179, 0.155], ["O", "4a", 0.1936, 0.1885, 0.6468], ["O", "4a", 0.3089, 0.3159, 0.8671], ["O", "4a", 0.3287, 0.3104, 0.3609], ["O", "4a", 0.377, 0.0055, 0.8624]], "relaxed_in": "r²SCAN+U (U = 1 eV on Cr and 1 eV on V)", "starting_structure": "a calculated one from the Open Quantum Materials Database"}, "ground_state": {"method": "r²SCAN+U", "program": "our DFT code", "energy_above_hull_meV_per_atom": 139, "magnetic_order": "ferromagnetic"}, "notes_on_the_results": {"notes": ["The remaining notes are on the crystal's structure and ground state.", "The crystal's relaxation began in space group P-31c with 18 atoms in the primitive cell, and didn't keep that symmetry."]}, "run_times": {"this_property": ["Our DFT code, r²SCAN+U single point with Bader charges (18 atoms, 240 k-points, spin-polarised): 2.8 min on 16 vCPUs (Intel Xeon)."]}}